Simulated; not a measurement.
{"title": "Ti dissolved in TaSi₂", "series": ["Guests in TaSi₂, between the sites", "Guests in TaSi₂, on the Si site", "Guests in TaSi₂, on the Ta site", "Ti in silicides, between the sites", "Ti in silicides, on a metal's site", "Ti in silicides, on a non-metal's site"], "method": "Plane-wave PAW DFT in our DFT code, in a neutral periodic cell of the ideal crystal, of fixed size, at 0 K, with no zero-point energy or spin–orbit coupling. The learned potential PET-OMat-S 1.0 proposed starting structures, and gives none of the values. r²SCAN relaxed them with quicker settings: a 2×2×2 k-mesh, a smearing of 0.2 eV, coarser grids, larger cores for a host's late metals, and plane waves that fade out around 390 eV. r²SCAN's energies are single points at those structures, on a 5×5×5 mesh (interpolated from a coarser one) with that cutoff at 390 eV and a search for lower electronic and magnetic states, and are extrapolated from a smearing of 0.1 eV to none. PBEsol, RPBE and optB86b-vdW gave single points on the coarse mesh, with spin only where r²SCAN has moments and with those structures stretched to each one's own lattice, and take r²SCAN's correction for the mesh. Tantalum has 13 valence electrons.", "definitions": "A solution energy is that of putting one guest atom in the crystal, and is positive where that costs energy. The guest comes from hexagonal close-packed Ti. A removed host atom goes to a reservoir at either of two limits. Each is where the host meets that pure element (body-centred cubic Ta; diamond-cubic Si) or, if that comes first, where the other element's vacancies cost nothing. Each method has its own limits, which are named as in r²SCAN. These are outer bounds, which ignore antisites, the host's other compounds and any that the guest would form. A relaxation volume is by how much the defect would swell the crystal at a fixed shape (which the bulk modulus also assumes), from the cell's pressure. The strain energy is roughly what that swelling would take off the solution energy, and hasn't been taken off. A route's highest saddle includes the making of any vacancy, and so is its activation energy in equilibrium, along its easiest direction. Routes and sites that aren't listed aren't compared, and may be lower.", "known_errors": "These solution energies haven't been checked against measurements. Interstitials' barriers in compounds haven't been checked against measurements. In compounds, activation energies were on average 51% off the measured ones, and 9 of 10 were too high. That misses our mark for the values. In tests, a final mesh 1.6 times as dense moved 9 solution energies by 0.03 eV on average (0.9% of their size, and 0.06 eV at most). Cells of twice the size moved 15 solution energies by 0.05 eV on average (1.4% of their size, and 0.19 eV at most). VASP in our DFT code's place moved 9 solution energies by 0.01 eV on average (0.3% of their size, and 0.03 eV at most).", "doubts": ["Some of these results are doubtful; see the notes after them."], "host": {"name": "TaSi₂", "structure": "CrSi₂ type", "space_group": "P6_222 (180)", "r²SCAN lattice constants, Å": [4.777, 4.777, 6.556], "r²SCAN bulk modulus, GPa": 196, "supercell": "162 sites, at least 13.11 Å from their images", "formation energy, eV per atom": {"r²SCAN": -0.46, "PBEsol": -0.58, "RPBE": -0.44, "optB86b-vdW": -0.45}, "r²SCAN mean Bader charges, e": {"Ta": 0.94, "Si": -0.47}, "r²SCAN chemical potentials, in eV from the pure elements'": {"Ta-rich": {"Ta": 0.0, "Si": -0.69}, "Si-rich": {"Ta": -1.38, "Si": 0.0}}}, "sites": {"on the Ta site": {"solution energy, eV": {"against pure Ta": {"r²SCAN": -0.36, "PBEsol": -0.42, "RPBE": -0.37, "optB86b-vdW": -0.44}, "Ta-rich": {"r²SCAN": -0.36, "PBEsol": -0.42, "RPBE": -0.37, "optB86b-vdW": -0.44}, "Si-rich": {"r²SCAN": -1.74, "PBEsol": -2.16, "RPBE": -1.7, "optB86b-vdW": -1.8}}, "agreement": "r²SCAN, PBEsol, RPBE and optB86b-vdW put its value against pure Ta from -0.44 to -0.36 eV, a spread of 22% of r²SCAN's value.", "in r²SCAN": {"guest's nearest atoms' distances, Å": {"Si": [2.57, 2.57, 2.57, 2.57, 2.7, 2.7, 2.7, 2.7, 2.82, 2.82], "Ta": [3.24, 3.24, 3.24, 3.24]}, "guest's Bader charge, e": 1.27, "guest's Bader volume, Å³": 9.6, "guest's moment, μB": 0.0, "relaxation volume, Å³": -1.2, "those distances in the perfect crystal, Å": {"Si": [2.6, 2.6, 2.6, 2.6, 2.72, 2.72, 2.72, 2.72, 2.83, 2.83], "Ta": [3.24, 3.24, 3.24, 3.24]}, "guest's distance from the site, Å": 0.0, "largest move of a host atom, Å": 0.04, "strain energy of the fixed cell, eV": 0.0, "atoms around the guest (x y z from it, Å)": "Si -1.22 -0.65 2.17; Si 1.22 0.65 2.17; Si 1.22 -0.65 -2.17; Si -1.22 0.65 -2.17; Si -2.37 1.29 0.00; Si 2.37 -1.29 0.00; Si 2.37 1.29 0.00; Si -2.37 -1.29 0.00; Si 0.00 2.82 0.00; Si 0.00 -2.82 0.00; Ta -1.19 2.07 2.19; Ta 1.19 -2.07 2.19; Ta 1.19 2.07 -2.19; Ta -1.19 -2.07 -2.19"}}, "on the Si site": {"solution energy, eV": {"against pure Si": {"r²SCAN": 0.86, "PBEsol": 1.1, "RPBE": 0.88, "optB86b-vdW": 0.84}, "Ta-rich": {"r²SCAN": 0.17, "PBEsol": 0.23, "RPBE": 0.21, "optB86b-vdW": 0.16}, "Si-rich": {"r²SCAN": 0.86, "PBEsol": 1.1, "RPBE": 0.88, "optB86b-vdW": 0.84}}, "agreement": "r²SCAN, PBEsol, RPBE and optB86b-vdW put its value against pure Si from 0.84 to 1.10 eV, a spread of 30% of r²SCAN's value.", "in r²SCAN": {"guest's nearest atoms' distances, Å": {"Si": [2.61, 2.61, 2.72, 2.72, 2.72, 3.18, 3.18, 3.19, 3.2], "Ta": [2.68, 2.68, 2.78, 2.81, 2.81]}, "guest's Bader charge, e": 1.17, "guest's Bader volume, Å³": 9.8, "guest's moment, μB": 0.0, "relaxation volume, Å³": 6.0, "those distances in the perfect crystal, Å": {"Si": [2.55, 2.55, 2.62, 2.83, 2.83, 3.15, 3.15], "Ta": [2.6, 2.6, 2.72, 2.72, 2.83]}, "guest's distance from the site, Å": 0.12, "largest move of a host atom, Å": 0.11, "strain energy of the fixed cell, eV": 0.01, "atoms around the guest (x y z from it, Å)": "Si -1.24 0.60 2.21; Si -0.10 -1.38 -2.21; Ta 1.18 -0.74 2.29; Ta -0.05 1.39 -2.29; Si 2.36 -1.34 0.02; Si 0.02 2.72 -0.02; Si -2.36 -1.36 0.00; Ta 2.41 1.39 0.00; Ta -0.04 -2.81 -0.03; Ta -2.46 1.37 0.03; Si -1.21 -1.99 2.16; Si -2.33 -0.05 -2.16; Si 2.34 -0.05 -2.17; Si 1.13 2.05 2.17"}}, "added, as an interstitial": {"solution energy, eV": {"r²SCAN": 4.57, "PBEsol": 4.58, "RPBE": 4.45, "optB86b-vdW": 4.37}, "agreement": "r²SCAN, PBEsol, RPBE and optB86b-vdW put it from 4.37 to 4.58 eV, a spread of 5% of r²SCAN's value.", "in r²SCAN": {"form": "The guest lies off the sites, 1.28 Å from the nearest. Empty or shared sites: Si (1.3 Å from the guest), Si (1.3 Å from the guest). An atom of Si (2.3 Å from the guest) lies off the sites, 2.27 Å from an atom of Si. An atom of Si (2.3 Å from the guest) lies off the sites, 2.27 Å from an atom of Si.", "guest's nearest atoms' distances, Å": {"Si": [2.29, 2.29, 2.68, 2.68, 2.7, 2.7], "Ta": [2.55, 2.55]}, "guest's Bader charge, e": 0.91, "guest's Bader volume, Å³": 9.9, "guest's moment, μB": 0.0, "relaxation volume, Å³": 20.8, "atoms around the guest (x y z from it, Å)": "Si -1.33 0.86 -1.66; Si 1.41 -0.72 1.66; Ta -1.92 1.24 1.14; Ta 2.04 -1.04 -1.14; Si -0.58 -2.37 -1.11; Si -1.76 -1.69 1.11; Si 1.77 1.71 -1.11; Si 0.59 2.39 1.11; Ta -3.00 -0.95 -1.09; Ta 0.68 -3.07 1.09; Ta -0.56 3.18 -1.10; Ta 3.03 1.11 1.10; Ta -0.54 -0.94 -3.28; Ta -0.55 -0.94 3.28", "strain energy of the fixed cell, eV": 0.11}}}, "compared": {"Ta-rich": {"lowest of these sites": {"r²SCAN": "Ta site", "PBEsol": "Ta site", "RPBE": "Ta site", "optB86b-vdW": "Ta site"}, "each route's highest saddle over the guest on its lowest site, eV": {"as an interstitial": {"r²SCAN": 5.53, "PBEsol": 5.52, "RPBE": 5.32, "optB86b-vdW": 5.35}, "by Ta vacancies": {"r²SCAN": 9.07, "PBEsol": 8.84, "RPBE": 8.28, "optB86b-vdW": 8.46}}, "lowest of these routes": {"r²SCAN": "as an interstitial", "PBEsol": "as an interstitial", "RPBE": "as an interstitial", "optB86b-vdW": "as an interstitial"}}, "Si-rich": {"lowest of these sites": {"r²SCAN": "Ta site", "PBEsol": "Ta site", "RPBE": "Ta site", "optB86b-vdW": "Ta site"}, "each route's highest saddle over the guest on its lowest site, eV": {"as an interstitial": {"r²SCAN": 6.91, "PBEsol": 7.27, "RPBE": 6.66, "optB86b-vdW": 6.71}, "by Ta vacancies": {"r²SCAN": 7.7, "PBEsol": 7.1, "RPBE": 6.94, "optB86b-vdW": 7.1}}, "lowest of these routes": {"r²SCAN": "as an interstitial", "PBEsol": "by Ta vacancies", "RPBE": "as an interstitial", "optB86b-vdW": "as an interstitial"}}}, "notes_on_the_results": {"doubts": ["The route by Ta vacancies has doubts, which its own record lists."]}, "run_times": ["r²SCAN relaxation of the perfect supercell, in our DFT code (162 atoms): 145 s on 16 vCPUs (AMD EPYC).", "r²SCAN single points at the full cutoff, on the fine mesh with a search for lower electronic states, and on the coarse mesh, in our DFT code, 8 runs (162 to 163 atoms): 343 to 703 s each on 32 vCPUs (AMD EPYC, Intel Xeon).", "single points in PBEsol, RPBE, optB86b-vdW, in our DFT code, 4 runs (162 to 163 atoms): 196 to 1,700 s each on 8 vCPUs (AMD EPYC, Intel Xeon).", "relaxations of a reference crystal or molecule in each functional, in our DFT code, 8 runs (1 to 9 atoms): 5 to 43 s each on 8 vCPUs (AMD EPYC).", "a search for single sites' forms with the learned potential PET-OMat-S 1.0, which only proposes structures, 2 runs (162 atoms): 85 to 86 s each on 4 vCPUs (AMD EPYC).", "r²SCAN relaxations of one site, in our DFT code, 2 runs (162 atoms): 289 to 455 s each on 8 vCPUs (AMD EPYC).", "a search for forms and paths with the learned potential PET-OMat-S 1.0, which only proposes structures (163 atoms): 838 s on 8 vCPUs (AMD EPYC).", "a stretch of the search for the lowest path, which is many r²SCAN relaxations and elastic bands, in our DFT code, 6 runs (163 atoms): 1,692 to 3,343 s each on 16 vCPUs (AMD EPYC, Intel Xeon)."]}